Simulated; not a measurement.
{"material": "amorphous Sr₀.₈Hf₀.₂O₀.₇₃N₀.₃₁ on SiGe", "family": "amorphous insulators on silicon, germanium and other cubic channels", "design": {"channel": "SiGe", "host": "Sr", "guest": "Hf", "share": 0.2, "nitrogen": 0.3}, "what": "one periodic stack of amorphous Sr₀.₈Hf₀.₂O₀.₇₃N₀.₃₁ and SiGe(001), with two interfaces", "formula": "Hf12Sr47Ge44N22O54Si44", "method": "A stack is periodic, with two abrupt interfaces on SiGe(001), and has no native oxide, interlayer, hydrogen or fixed charge. The insulator has just enough extra anions to take the electrons of the faces' cut bonds. The channel is an unstrained, ordered cell of eight atoms, and not a random alloy. The insulator was melted and quenched between the faces by the learned potential PET-MAD, with every mass set to 25 u, under restraints that keep the channel whole, its back bonds free of anions, the anions apart and the film unpolarised. Then r²SCAN relaxed it for up to about eight steps at one k-point, with the channel's inner planes held, and lined up the two sides by the potentials at their atoms. The insulator's edges are medians over 6 cells of the glass alone, which PET-MAD quenched and r²SCAN relaxed. They are from PBE0 with 1/ε∞ of exact exchange, in one snapshot of PET-MAD's zero-point and 300 K vibrations. The channel's edges are HSE06's at r²SCAN's lattice, with the valence edge raised as spin–orbit coupling raises r²SCAN's. The code is our DFT code, but for the channel's lattice and spin–orbit shift and the glass's ε∞, which are VASP's.", "check_against_measurements": {"summary": "This method failed its check, against internal photoemission from one group on 12 channels and photoemission from seven groups on silicon. Between channels, a change in the insulator's conduction edge over the channel's valence edge was 0.68 eV off (root mean square), where 0.5 was allowed and predicting no change gives 0.70. A change of insulator was 0.69 eV off for electrons, against 0.64, and 0.87 for holes, against 0.92. Without silica, both were about twice as far off as predicting no change. Against internal photoemission, the conduction edges of insulators other than silica lay 0.5 eV too low on silicon, on average, and 0.5 eV too high on germanium. Barriers for holes were 0.7 eV too high on average, and Al₂O₃'s and HfO₂'s on silicon 0.9 to 2.3 eV too high. Nine of the alloy channels weren't compared, SiGe among them. The channel's gap, which the barrier for electrons subtracts, is unchecked, as are the density, the permittivity and the bonds.", "properties": {}}, "caveats": ["The potential feels no long-range field, and it sets where the ions near the interface end up, and so the interface's dipole. Melting eight pairs again in r²SCAN moved their mean barriers by up to 0.7 eV, and the standard errors leave that out.", "A stack has a gap if r²SCAN gives it over 0.3 eV at its one k-point. The others are averaged in, and the mean is unsound if they are the majority.", "By our own rule, a cell is partly crystallised if its cations' strongest Bragg peak is over half a perfect crystal's. Glassy ones have 0.15 to 0.4 of it, and some lie between.", "The hybrid's gaps of these glasses can miss those of real films by about 2 eV either way. Silica's is 9.9 eV against a measured 8.9 (Afanas'ev and Stesmans, 2000)."], "this_stack": {"electron_barrier_ev": 0.608, "hole_barrier_ev": 1.327, "r2scan_gap_at_one_k_point_ev": 0.784}, "mean_of_all_stacks": {"electron_barrier_ev": null, "hole_barrier_ev": null, "percent_with_a_gap": 30.0}, "partly_crystallised": false, "strongest_bragg_peak_of_the_cations": 0.247, "mean_atom_of_the_channel_faces": {"bonds_to_insulator_anions": 1.812, "bonds_to_insulator_cations": 0.0, "bonds_along_the_face": 0.125, "share_with_under_four_bonds": 0.062}, "largest_force_left_ev_angstrom": 0.371, "quench_ps": 13.8, "structure_from_learned_potential": {"lattice_angstrom": [[11.106, 0.0, 0.0], [0.0, 11.106, 0.0], [0.0, 0.0, 37.245]], "sites_fractional": [["Si", 0.0595, 0.0489, 0.3731], ["Ge", 0.2144, 0.2139, 0.3753], ["Si", 0.02, 0.5118, 0.3734], ["Ge", 0.2305, 0.7223, 0.3733], ["Si", 0.509, 0.0298, 0.3692], ["Ge", 0.7275, 0.2478, 0.368], ["Si", 0.5046, 0.5094, 0.3763], ["Ge", 0.7096, 0.7291, 0.3808], ["Si", 0.1219, 0.368, 0.3359], ["Ge", 0.366, 0.1323, 0.3337], ["Si", 0.1232, 0.8783, 0.337], ["Ge", 0.3764, 0.618, 0.3356], ["Si", 0.6077, 0.3823, 0.3334], ["Ge", 0.8875, 0.1249, 0.3385], ["Si", 0.6148, 0.8728, 0.3383], ["Ge", 0.8696, 0.627, 0.3395], ["Si", 0.0011, 0.2503, 0.298], ["Ge", 0.2469, 0.9965, 0.2975], ["Si", 0.9983, 0.7496, 0.3005], ["Ge", 0.2458, 0.4957, 0.2986], ["Si", 0.4979, 0.2497, 0.297], ["Ge", 0.7484, 0.9975, 0.301], ["Si", 0.4996, 0.7483, 0.2992], ["Ge", 0.7474, 0.5031, 0.2991], ["Si", 0.1223, 0.125, 0.2609], ["Ge", 0.3778, 0.375, 0.2609], ["Si", 0.1223, 0.625, 0.2609], ["Ge", 0.3778, 0.875, 0.2609], ["Si", 0.6223, 0.125, 0.2609], ["Ge", 0.8778, 0.375, 0.2609], ["Si", 0.6223, 0.625, 0.2609], ["Ge", 0.8778, 0.875, 0.2609], ["Si", 0.0027, 0.0, 0.2236], ["Ge", 0.2472, 0.25, 0.2236], ["Si", 0.0027, 0.5, 0.2236], ["Ge", 0.2472, 0.75, 0.2236], ["Si", 0.5027, 0.0, 0.2236], ["Ge", 0.7472, 0.25, 0.2236], ["Si", 0.5027, 0.5, 0.2236], ["Ge", 0.7472, 0.75, 0.2236], ["Si", 0.1223, 0.375, 0.1864], ["Ge", 0.3778, 0.125, 0.1864], ["Si", 0.1223, 0.875, 0.1864], ["Ge", 0.3778, 0.625, 0.1864], ["Si", 0.6223, 0.375, 0.1864], ["Ge", 0.8778, 0.125, 0.1864], ["Si", 0.6223, 0.875, 0.1864], ["Ge", 0.8778, 0.625, 0.1864], ["Si", 0.0027, 0.25, 0.1491], ["Ge", 0.2472, 0.0, 0.1491], ["Si", 0.0027, 0.75, 0.1491], ["Ge", 0.2472, 0.5, 0.1491], ["Si", 0.5027, 0.25, 0.1491], ["Ge", 0.7472, 0.0, 0.1491], ["Si", 0.5027, 0.75, 0.1491], ["Ge", 0.7472, 0.5, 0.1491], ["Si", 0.1223, 0.125, 0.1118], ["Ge", 0.3778, 0.375, 0.1118], ["Si", 0.1223, 0.625, 0.1118], ["Ge", 0.3778, 0.875, 0.1118], ["Si", 0.6223, 0.125, 0.1118], ["Ge", 0.8778, 0.375, 0.1118], ["Si", 0.6223, 0.625, 0.1118], ["Ge", 0.8778, 0.875, 0.1118], ["Si", 0.0061, 0.9996, 0.0735], ["Ge", 0.2488, 0.2487, 0.0732], ["Si", 0.0013, 0.5012, 0.0746], ["Ge", 0.2471, 0.7541, 0.0742], ["Si", 0.5018, 0.0036, 0.0757], ["Ge", 0.7474, 0.2506, 0.0741], ["Si", 0.5045, 0.5007, 0.0741], ["Ge", 0.7476, 0.7489, 0.0733], ["Si", 0.1207, 0.3767, 0.0373], ["Ge", 0.3888, 0.1289, 0.0362], ["Si", 0.1288, 0.8816, 0.0343], ["Ge", 0.3865, 0.6344, 0.0382], ["Si", 0.6287, 0.3829, 0.0359], ["Ge", 0.8858, 0.1301, 0.0374], ["Si", 0.62, 0.882, 0.0387], ["Ge", 0.8797, 0.6242, 0.0359], ["Si", 0.9849, 0.2729, 0.9993], ["Ge", 0.2846, 0.99, 0.9951], ["Si", 0.0189, 0.7354, 0.0009], ["Ge", 0.2314, 0.5299, 0.004], ["Si", 0.5284, 0.2423, 0.0001], ["Ge", 0.7384, 0.0156, 0.0017], ["Si", 0.4922, 0.7768, 0.0003], ["Ge", 0.7769, 0.4793, 0.9951], ["Sr", 0.7636, 0.7471, 0.9342], ["Sr", 0.1936, 0.0297, 0.615], ["O", 0.3778, 0.854, 0.9835], ["Sr", 0.8278, 0.1792, 0.5901], ["Sr", 0.7235, 0.3134, 0.6927], ["Sr", 0.6817, 0.8629, 0.8], ["Sr", 0.4207, 0.3362, 0.7706], ["Sr", 0.198, 0.3996, 0.6351], ["O", 0.1256, 0.3514, 0.5579], ["Hf", 0.5003, 0.7624, 0.8673], ["Hf", 0.2781, 0.0035, 0.8972], ["O", 0.8404, 0.4382, 0.7339], ["Sr", 0.7798, 0.5145, 0.4314], ["Hf", 0.1309, 0.7073, 0.5048], ["Sr", 0.0236, 0.8399, 0.7599], ["O", 0.5325, 0.2332, 0.7215], ["O", 0.676, 0.2214, 0.632], ["O", 0.0376, 0.0101, 0.4154], ["O", 0.6419, 0.4796, 0.6621], ["O", 0.4968, 0.3807, 0.8314], ["N", 0.0075, 0.5816, 0.627], ["Sr", 0.8831, 0.9618, 0.6691], ["Sr", 0.2143, 0.5769, 0.7445], ["Sr", 0.3379, 0.3999, 0.5423], ["Hf", 0.6074, 0.1511, 0.5151], ["O", 0.7312, 0.3086, 0.4123], ["O", 0.4278, 0.5324, 0.7482], ["O", 0.9518, 0.7893, 0.9665], ["Sr", 0.2478, 0.2805, 0.9514], ["O", 0.1463, 0.379, 0.8994], ["Sr", 0.0343, 0.9403, 0.8487], ["N", 0.7694, 0.7733, 0.4242], ["Sr", 0.5733, 0.5764, 0.7932], ["N", 0.6181, 0.9818, 0.5496], ["Sr", 0.7894, 0.6138, 0.6408], ["N", 0.596, 0.3152, 0.5382], ["O", 0.1212, 0.6395, 0.9843], ["O", 0.6471, 0.1928, 0.8879], ["Sr", 0.9725, 0.5351, 0.5664], ["N", 0.8868, 0.4021, 0.5061], ["Sr", 0.9773, 0.4933, 0.9263], ["O", 0.1558, 0.8762, 0.899], ["O", 0.6425, 0.0782, 0.7985], ["O", 0.6336, 0.1429, 0.9878], ["O", 0.7619, 0.8339, 0.6334], ["Sr", 0.6775, 0.4239, 0.8729], ["Hf", 0.0457, 0.2406, 0.878], ["O", 0.9682, 0.0402, 0.6125], ["O", 0.9493, 0.0874, 0.8927], ["Sr", 0.649, 0.8191, 0.7011], ["O", 0.7093, 0.1405, 0.4722], ["Hf", 0.1824, 0.1643, 0.8074], ["N", 0.283, 0.1649, 0.6591], ["Sr", 0.5052, 0.1253, 0.6604], ["O", 0.9247, 0.6603, 0.8901], ["Hf", 0.0684, 0.6767, 0.6673], ["O", 0.2196, 0.7908, 0.7409], ["O", 0.1103, 0.2735, 0.4687], ["Sr", 0.4833, 0.1511, 0.8426], ["O", 0.3664, 0.8795, 0.5888], ["O", 0.4926, 0.7521, 0.6617], ["Sr", 0.3155, 0.8392, 0.6868], ["O", 0.4558, 0.009, 0.4095], ["N", 0.274, 0.0509, 0.95], ["Sr", 0.9877, 0.7923, 0.4218], ["Sr", 0.4721, 0.6757, 0.4491], ["O", 0.4663, 0.9598, 0.7284], ["O", 0.7643, 0.9812, 0.955], ["N", 0.7219, 0.0319, 0.7145], ["Sr", 0.7992, 0.1507, 0.8432], ["O", 0.0003, 0.6123, 0.7718], ["N", 0.9134, 0.7173, 0.699], ["O", 0.7075, 0.7007, 0.7561], ["Hf", 0.8391, 0.6748, 0.8454], ["Sr", 0.2522, 0.1535, 0.7238], ["N", 0.132, 0.0055, 0.79], ["Sr", 0.9677, 0.3983, 0.7876], ["O", 0.4794, 0.7652, 0.8142], ["Sr", 0.6454, 0.9575, 0.4402], ["O", 0.8865, 0.3347, 0.8893], ["Sr", 0.203, 0.4383, 0.4299], ["N", 0.6833, 0.7387, 0.8652], ["Hf", 0.5877, 0.0823, 0.7453], ["Hf", 0.7151, 0.451, 0.5231], ["O", 0.098, 0.7231, 0.5567], ["Sr", 0.7497, 0.7404, 0.4974], ["Sr", 0.2692, 0.7197, 0.9331], ["O", 0.7887, 0.5167, 0.8237], ["Sr", 0.5818, 0.4061, 0.6042], ["Sr", 0.0209, 0.985, 0.9469], ["N", 0.1806, 0.5283, 0.4968], ["O", 0.5656, 0.7241, 0.9669], ["Sr", 0.9486, 0.8392, 0.593], ["O", 0.6503, 0.5523, 0.4832], ["N", 0.6034, 0.6082, 0.3941], ["N", 0.4229, 0.619, 0.8922], ["N", 0.7186, 0.0256, 0.5522], ["Sr", 0.4081, 0.9218, 0.5245], ["O", 0.9742, 0.4329, 0.4081], ["O", 0.3652, 0.4849, 0.5991], ["Sr", 0.2611, 0.6922, 0.6024], ["O", 0.4317, 0.4436, 0.4097], ["Sr", 0.5684, 0.8036, 0.604], ["O", 0.5582, 0.8327, 0.485], ["O", 0.1254, 0.8332, 0.644], ["N", 0.2227, 0.5859, 0.6777], ["O", 0.973, 0.7397, 0.4839], ["Sr", 0.4535, 0.5494, 0.6837], ["Sr", 0.265, 0.9754, 0.4392], ["N", 0.7391, 0.5589, 0.5667], ["N", 0.226, 0.1445, 0.8644], ["Sr", 0.9087, 0.2259, 0.4459], ["Sr", 0.3199, 0.4519, 0.864], ["O", 0.1916, 0.3128, 0.7701], ["O", 0.4524, 0.1213, 0.4902], ["O", 0.6208, 0.1245, 0.3812], ["O", 0.246, 0.8341, 0.4904], ["N", 0.4409, 0.9328, 0.884], ["O", 0.2942, 0.7787, 0.4136], ["O", 0.3643, 0.1318, 0.7882], ["O", 0.0432, 0.1983, 0.9657], ["O", 0.2902, 0.4996, 0.9606], ["Sr", 0.5524, 0.0496, 0.931], ["Hf", 0.8574, 0.6126, 0.7401], ["Sr", 0.5076, 0.5192, 0.9517], ["Sr", 0.8049, 0.2099, 0.9355], ["N", 0.1166, 0.6166, 0.3908], ["Sr", 0.3378, 0.9028, 0.783], ["Sr", 0.5187, 0.2427, 0.4317], ["O", 0.7323, 0.524, 0.9496], ["O", 0.8893, 0.8216, 0.8166], ["Hf", 0.0698, 0.3814, 0.5073], ["N", 0.011, 0.2273, 0.8263], ["N", 0.8869, 0.3692, 0.9807], ["O", 0.473, 0.2911, 0.9626]]}, "structure_after_r2scan": {"lattice_angstrom": [[11.106, 0.0, 0.0], [0.0, 11.106, 0.0], [0.0, 0.0, 37.245]], "sites_fractional": [["Si", 0.059, 0.0497, 0.372], ["Ge", 0.2131, 0.2152, 0.3755], ["Si", 0.0187, 0.5066, 0.3722], ["Ge", 0.2269, 0.7168, 0.3725], ["Si", 0.5056, 0.0239, 0.3678], ["Ge", 0.724, 0.2396, 0.3678], ["Si", 0.5004, 0.509, 0.3753], ["Ge", 0.7032, 0.7342, 0.3789], ["Si", 0.1207, 0.3662, 0.3352], ["Ge", 0.3649, 0.1324, 0.3335], ["Si", 0.1243, 0.8766, 0.3369], ["Ge", 0.3729, 0.6163, 0.3346], ["Si", 0.606, 0.3773, 0.334], ["Ge", 0.8854, 0.124, 0.338], ["Si", 0.6112, 0.8718, 0.3361], ["Ge", 0.8672, 0.6258, 0.3395], ["Si", 0.9997, 0.2497, 0.2977], ["Ge", 0.2466, 0.9962, 0.2973], ["Si", 0.9975, 0.7485, 0.3002], ["Ge", 0.2433, 0.4931, 0.2977], ["Si", 0.4966, 0.2484, 0.2966], ["Ge", 0.7469, 0.9969, 0.3002], ["Si", 0.4969, 0.7461, 0.2981], ["Ge", 0.7449, 0.5005, 0.2992], ["Si", 0.1223, 0.125, 0.2609], ["Ge", 0.3778, 0.375, 0.2609], ["Si", 0.1223, 0.625, 0.2609], ["Ge", 0.3778, 0.875, 0.2609], ["Si", 0.6223, 0.125, 0.2609], ["Ge", 0.8778, 0.375, 0.2609], ["Si", 0.6223, 0.625, 0.2609], ["Ge", 0.8778, 0.875, 0.2609], ["Si", 0.0027, 0.0, 0.2236], ["Ge", 0.2472, 0.25, 0.2236], ["Si", 0.0027, 0.5, 0.2236], ["Ge", 0.2472, 0.75, 0.2236], ["Si", 0.5027, 0.0, 0.2236], ["Ge", 0.7472, 0.25, 0.2236], ["Si", 0.5027, 0.5, 0.2236], ["Ge", 0.7472, 0.75, 0.2236], ["Si", 0.1223, 0.375, 0.1864], ["Ge", 0.3778, 0.125, 0.1864], ["Si", 0.1223, 0.875, 0.1864], ["Ge", 0.3778, 0.625, 0.1864], ["Si", 0.6223, 0.375, 0.1864], ["Ge", 0.8778, 0.125, 0.1864], ["Si", 0.6223, 0.875, 0.1864], ["Ge", 0.8778, 0.625, 0.1864], ["Si", 0.0027, 0.25, 0.1491], ["Ge", 0.2472, 0.0, 0.1491], ["Si", 0.0027, 0.75, 0.1491], ["Ge", 0.2472, 0.5, 0.1491], ["Si", 0.5027, 0.25, 0.1491], ["Ge", 0.7472, 0.0, 0.1491], ["Si", 0.5027, 0.75, 0.1491], ["Ge", 0.7472, 0.5, 0.1491], ["Si", 0.1223, 0.125, 0.1118], ["Ge", 0.3778, 0.375, 0.1118], ["Si", 0.1223, 0.625, 0.1118], ["Ge", 0.3778, 0.875, 0.1118], ["Si", 0.6223, 0.125, 0.1118], ["Ge", 0.8778, 0.375, 0.1118], ["Si", 0.6223, 0.625, 0.1118], ["Ge", 0.8778, 0.875, 0.1118], ["Si", 0.0051, 0.9998, 0.0735], ["Ge", 0.2492, 0.2489, 0.0735], ["Si", 0.0003, 0.5015, 0.0749], ["Ge", 0.2474, 0.7546, 0.0744], ["Si", 0.5007, 0.005, 0.0757], ["Ge", 0.7476, 0.2504, 0.0742], ["Si", 0.5051, 0.4997, 0.074], ["Ge", 0.7483, 0.7488, 0.0738], ["Si", 0.1204, 0.3761, 0.0379], ["Ge", 0.3884, 0.1311, 0.0357], ["Si", 0.13, 0.8829, 0.0344], ["Ge", 0.3865, 0.6339, 0.0385], ["Si", 0.6295, 0.3807, 0.0355], ["Ge", 0.8862, 0.1321, 0.0371], ["Si", 0.6208, 0.8823, 0.0394], ["Ge", 0.8795, 0.6247, 0.0359], ["Si", 0.9871, 0.2746, 0.9988], ["Ge", 0.2872, 0.9927, 0.9942], ["Si", 0.0221, 0.7348, 0.0015], ["Ge", 0.2335, 0.5263, 0.0048], ["Si", 0.5288, 0.2415, 0.9986], ["Ge", 0.7361, 0.019, 0.0022], ["Si", 0.4914, 0.7783, 0.0014], ["Ge", 0.7802, 0.4768, 0.9954], ["Sr", 0.7641, 0.7502, 0.9377], ["Sr", 0.198, 0.036, 0.6061], ["O", 0.3796, 0.8566, 0.984], ["Sr", 0.8417, 0.2178, 0.5858], ["Sr", 0.7152, 0.3177, 0.6897], ["Sr", 0.6652, 0.8565, 0.7945], ["Sr", 0.3957, 0.3238, 0.7661], ["Sr", 0.1858, 0.4108, 0.6251], ["O", 0.1679, 0.3149, 0.56], ["Hf", 0.4982, 0.7581, 0.8678], ["Hf", 0.2725, 0.0026, 0.896], ["O", 0.8452, 0.434, 0.7295], ["Sr", 0.7742, 0.5074, 0.4244], ["Hf", 0.1273, 0.7129, 0.5019], ["Sr", 0.019, 0.8493, 0.7619], ["O", 0.5216, 0.2182, 0.7198], ["O", 0.6797, 0.2358, 0.6288], ["O", 0.034, 0.0131, 0.4144], ["O", 0.6352, 0.4897, 0.6608], ["O", 0.4841, 0.3706, 0.8274], ["N", 0.0076, 0.5553, 0.6231], ["Sr", 0.8999, 0.9697, 0.6639], ["Sr", 0.2141, 0.6199, 0.7372], ["Sr", 0.3561, 0.4047, 0.5395], ["Hf", 0.6261, 0.1553, 0.5148], ["O", 0.7294, 0.2968, 0.4125], ["O", 0.4067, 0.5257, 0.7444], ["O", 0.9592, 0.7858, 0.966], ["Sr", 0.2505, 0.2806, 0.9477], ["O", 0.1405, 0.3874, 0.8978], ["Sr", 0.0161, 0.8958, 0.8573], ["N", 0.7595, 0.7831, 0.4223], ["Sr", 0.5664, 0.5616, 0.7873], ["N", 0.6291, 0.9906, 0.5499], ["Sr", 0.7861, 0.6164, 0.6379], ["N", 0.5939, 0.3214, 0.5367], ["O", 0.1246, 0.6376, 0.9864], ["O", 0.6499, 0.1779, 0.8859], ["Sr", 0.9499, 0.5754, 0.5626], ["N", 0.8937, 0.3852, 0.5269], ["Sr", 0.9694, 0.4962, 0.9234], ["O", 0.1564, 0.8711, 0.9036], ["O", 0.6586, 0.0806, 0.7964], ["O", 0.6296, 0.1389, 0.9854], ["O", 0.7714, 0.8395, 0.6279], ["Sr", 0.6615, 0.4047, 0.8711], ["Hf", 0.0476, 0.2433, 0.8764], ["O", 0.9731, 0.0694, 0.6093], ["O", 0.9581, 0.0856, 0.8928], ["Sr", 0.6625, 0.8202, 0.6983], ["O", 0.7419, 0.1306, 0.4759], ["Hf", 0.1803, 0.137, 0.8097], ["N", 0.3101, 0.098, 0.658], ["Sr", 0.5331, 0.1011, 0.6541], ["O", 0.9256, 0.6731, 0.8871], ["Hf", 0.0591, 0.6792, 0.6585], ["O", 0.2196, 0.8401, 0.7334], ["O", 0.0999, 0.279, 0.4725], ["Sr", 0.4865, 0.1454, 0.84], ["O", 0.369, 0.8721, 0.5839], ["O", 0.5028, 0.7675, 0.659], ["Sr", 0.3076, 0.851, 0.673], ["O", 0.4504, 0.9955, 0.4072], ["N", 0.2791, 0.0511, 0.9489], ["Sr", 0.977, 0.7934, 0.4151], ["Sr", 0.4695, 0.6846, 0.4442], ["O", 0.5118, 0.9351, 0.7393], ["O", 0.7708, 0.979, 0.9567], ["N", 0.734, 0.0413, 0.7078], ["Sr", 0.8116, 0.1372, 0.841], ["O", 0.0116, 0.605, 0.7673], ["N", 0.9165, 0.7107, 0.6955], ["O", 0.7103, 0.69, 0.7524], ["Hf", 0.8127, 0.6836, 0.8477], ["Sr", 0.2783, 0.1066, 0.7217], ["N", 0.1329, 0.9664, 0.8054], ["Sr", 0.0016, 0.3701, 0.7736], ["O", 0.4836, 0.7451, 0.8145], ["Sr", 0.6406, 0.9701, 0.4408], ["O", 0.8832, 0.3318, 0.8883], ["Sr", 0.1882, 0.442, 0.4336], ["N", 0.6792, 0.7708, 0.8731], ["Hf", 0.6085, 0.082, 0.7435], ["Hf", 0.7182, 0.4532, 0.5253], ["O", 0.0775, 0.753, 0.5511], ["Sr", 0.7527, 0.7422, 0.49], ["Sr", 0.2708, 0.7148, 0.9345], ["O", 0.7443, 0.5341, 0.8278], ["Sr", 0.5751, 0.4107, 0.6036], ["Sr", 0.0253, 0.9862, 0.9491], ["N", 0.1671, 0.5276, 0.5047], ["O", 0.5635, 0.7276, 0.9674], ["Sr", 0.9243, 0.8865, 0.5826], ["O", 0.6795, 0.5437, 0.4807], ["N", 0.6011, 0.6089, 0.3914], ["N", 0.4252, 0.6118, 0.8933], ["N", 0.7291, 0.0401, 0.5538], ["Sr", 0.4197, 0.9266, 0.5211], ["O", 0.9736, 0.4264, 0.4071], ["O", 0.3641, 0.4957, 0.5962], ["Sr", 0.2486, 0.6997, 0.5926], ["O", 0.4284, 0.4497, 0.4102], ["Sr", 0.5739, 0.7924, 0.5982], ["O", 0.5587, 0.8288, 0.4832], ["O", 0.1032, 0.8358, 0.6329], ["N", 0.2225, 0.6165, 0.6714], ["O", 0.9759, 0.7395, 0.477], ["Sr", 0.4469, 0.5657, 0.6794], ["Sr", 0.2598, 0.9653, 0.4361], ["N", 0.7192, 0.5725, 0.567], ["N", 0.2301, 0.1556, 0.8662], ["Sr", 0.9191, 0.2107, 0.4424], ["Sr", 0.3143, 0.4519, 0.8617], ["O", 0.1824, 0.2584, 0.7624], ["O", 0.481, 0.1173, 0.4847], ["O", 0.617, 0.1174, 0.3813], ["O", 0.2533, 0.8304, 0.4889], ["N", 0.4301, 0.9275, 0.8816], ["O", 0.292, 0.7691, 0.4132], ["O", 0.3577, 0.1112, 0.7897], ["O", 0.0494, 0.1997, 0.9661], ["O", 0.2911, 0.4954, 0.9617], ["Sr", 0.5608, 0.0268, 0.9276], ["Hf", 0.8637, 0.6074, 0.7372], ["Sr", 0.5092, 0.5212, 0.952], ["Sr", 0.808, 0.204, 0.934], ["N", 0.1127, 0.6123, 0.39], ["Sr", 0.3423, 0.8899, 0.7849], ["Sr", 0.5073, 0.2467, 0.4286], ["O", 0.7338, 0.5291, 0.9513], ["O", 0.8695, 0.8135, 0.8142], ["Hf", 0.0743, 0.3673, 0.5166], ["N", 0.0176, 0.2313, 0.8245], ["N", 0.8882, 0.3678, 0.9793], ["O", 0.4747, 0.2959, 0.9618]]}, "definitions": "The barrier for holes is the channel's valence edge less the insulator's, and that for electrons is the insulator's conduction edge less the channel's. By our own rule, the glass's valence edge passes over one filled level for every 20 anions, which in oxides usually puts it 0.2 to 0.7 eV under the highest, and with nitrogen can put it further. Its conduction edge passes over up to as many empty levels that are spread over fewer than ten atoms.", "notes_on_the_results": {"why_null": "Most of this design's stacks have no gap, so charge can cross their interfaces and pin the line-up. The mean barriers are left null, as are those of each stack with no gap."}, "run_times": ["r²SCAN and HSE06 on the channel's crystal in our DFT code (8 atoms): 40 s on 16 vCPUs (AMD EPYC).", "melt, quench and vibrations of the glass with PET-MAD, 6 runs (102 atoms): 1,720 to 3,117 s each on 4 vCPUs (AMD EPYC).", "r²SCAN relaxation of the glass in our DFT code, 6 runs (102 atoms): 354 to 1,417 s each on 16 vCPUs (Intel Xeon).", "levels of the glass in our DFT code, once with HSE06 and twice with dielectric-dependent PBE0, 6 runs (102 atoms): 553 to 1,853 s each on 16 vCPUs (AMD EPYC, Intel Xeon).", "melt and quench of the insulator on the channel with PET-MAD, 10 runs (223 atoms): 496 to 1,377 s each on 16 vCPUs (AMD EPYC, Intel Xeon).", "r²SCAN relaxation of the stack in our DFT code, 10 runs (223 atoms): 340 to 1,038 s each on 16 vCPUs (AMD EPYC, Intel Xeon)."]}